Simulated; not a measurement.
{"formula": "Ba2TmNbO6", "space_group": "Fm-3m", "property": "lattice thermal conductivity", "of": {"temperature_K": 300}, "method": {"name": "harmonic phonons by finite displacements in r²SCAN", "program": "Our DFT code for the forces and phonopy 4.13 for the interpolation, with our own scripts for the force constants and sums", "known_error": "In our tests of r²SCAN, 11 of 136 crystals with a measured structure had an imaginary mode, and in 7 crystals whose lowest mode was at 20i to 73i cm⁻¹, VASP's lay within 9 cm⁻¹ of it."}, "notes": ["Our tests of these vibrations against measurement had no crystal with a partly filled 4f shell in the core.", "The remaining notes are on the crystal's structure and ground state.", "Tm is calculated as trivalent, with its 4f electrons held in the core, so their moment and levels are left out. Its PAW file is pslibrary's, regenerated with an added f projector that was set by agreement with VASP.", "Tm's empty 4f level may really lie below the conduction band, and narrow the gap.", "The gap in r²SCAN is usually too narrow, unless a real 4f level lies inside it."], "caution": "Some of these results are doubtful; see the notes after them.", "structure": {"cell": {"a": 8.396}, "sites": [["Ba", "8c", 0.25, 0.25, 0.25], ["Tm", "4a", 0, 0, 0], ["Nb", "4b", 0.5, 0.5, 0.5], ["O", "24e", 0.2622, 0, 0]], "relaxed_in": "r²SCAN", "starting_structure": "a calculated one from the Materials Project"}, "values": {"conductivity_W_per_m_K": null}, "ground_state": {"method": "r²SCAN", "program": "our DFT code", "energy_above_hull_meV_per_atom": 0, "magnetic_order_without_4f_moments": "none"}, "notes_on_the_results": {"notes": ["No conductivity was calculated, since the Boltzmann equation needs every phonon to be real.", "There are imaginary modes at 1 of the 8 wavevectors that were calculated. The lowest calculated mode is 39i cm⁻¹ at Γ. It has 100% of its kinetic energy on O. O moves furthest. So the crystal would distort at 0 K, unless zero-point motion prevents it. Heat can make such a structure stable, which harmonic phonons can't show."]}, "run_times": {"this_property": ["Our DFT code, r²SCAN single point, 13 runs: from 7 s (10 atoms, 4×4×4 k-mesh) to 27 s (20 atoms, 32 k-points) on 4 vCPUs, summing to 4.5 min.", "Our DFT code, r²SCAN single point, 25 runs (40 atoms, 16 k-points): 14 to 20 s each on 16 vCPUs (AMD EPYC), summing to 7.1 min.", "Our DFT code, r²SCAN DFPT permittivity and Born charges with their ground state (10 atoms, 4×4×4 k-mesh, 4×4×4 k-mesh for the field's response in a reduced basis, 8×8×8 k-mesh for the sum of the electric susceptibility): 90 s on 4 vCPUs (AMD EPYC).", "phonopy, phonon spectrum and thermal properties from given force constants (10 atoms): 3 s on 4 vCPUs (AMD EPYC).", "phonopy, phonon density of states from given force constants (10 atoms): 4 s on 4 vCPUs (AMD EPYC).", "Together these used 2.3 vCPU-hours."]}}